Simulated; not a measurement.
{"formula": "YPd3Zn9", "space_group": "C2/m", "property": "plasma frequency and Fermi velocity", "method": {"name": "r²SCAN", "program": "The DFT code and BoltzTraP2 26.3.1", "known_error": "In our tests on 28 metals, its plasma frequencies missed the measured ones by 13% in the median and were mostly too high, most of all in the magnets Fe and FeSn, at 1.7 and 2.6 times the measured."}, "notes": ["BoltzTraP2 interpolated the bands from 6280 irreducible k-points. The sums over the Fermi surface are at 300 K, without spin–orbit coupling. The plasma frequency is Drude's, unscreened. All electrons are taken to have one mean free path λ, which isn't calculated. Correlations that make electrons heavier are left out."], "structure": {"cell": {"a": 5.281, "b": 12.386, "c": 6.669, "beta": 111.99}, "sites": [["Y", "2a", 0, 0, 0], ["Pd", "2c", 0, 0, 0.5], ["Pd", "4e", 0.25, 0.25, 0], ["Zn", "2d", 0, 0.5, 0.5], ["Zn", "8j", 0.1032, 0.3915, 0.2164], ["Zn", "8j", 0.1598, 0.1769, 0.3465]], "relaxed_in": "r²SCAN", "starting_structure": "a calculated one from the Alexandria database"}, "values": {"plasma_frequency_eV": 4.38, "rms_fermi_velocity_1e5_m_per_s": 5.63, "resistivity_times_mean_free_path_1e-16_ohm_m2": 15.8, "lowest_plasma_frequency_eV": 3.92, "highest_plasma_frequency_eV": 4.78, "resistivity_times_mean_free_path_along_best_axis_1e-16_ohm_m2": 13.9, "resistivity_times_mean_free_path_along_worst_axis_1e-16_ohm_m2": 18.0}, "ground_state": {"method": "r²SCAN", "program": "dft", "energy_above_hull_meV_per_atom": 49, "magnetic_order": "none"}, "notes_on_the_results": {"notes": ["The plasma frequency is 4.78 eV at 5° from c, 4.41 along b and 3.92 at 5° from the normal to the bc plane, with a root mean square of 4.38. On their own k-mesh, these sums have 0.36 states per eV and atom at the Fermi level.", "The resistivity times λ is 13.9 × 10⁻¹⁶ Ω m² at 7° from c, 16.1 along b and 18.0 at 7° from the normal to the bc plane, with a harmonic mean of 15.8."]}, "run_times": {"this_property": ["r²SCAN single point with band energies, 14 runs (13 atoms, 240 k-points): from 17 s (bands at 125 k-points) to 48 s (bands at 1,256 k-points) on 16 vCPUs (AMD EPYC), summing to 7.9 min.", "BoltzTraP2, band interpolation and Boltzmann transport, 4 runs (13 atoms): from 6 s (6 bands, 125 irreducible k-points) to 37 s (7 bands, 2,191 irreducible k-points) on 4 vCPUs (AMD EPYC), summing to 62 s.", "BoltzTraP2, band interpolation and Boltzmann transport (13 atoms, 7 bands, 6,280 irreducible k-points): 91 s on 32 vCPUs (AMD EPYC).", "Together these used 3.0 vCPU-hours."]}}